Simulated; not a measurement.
{"formula": "Sr6YGa(BO3)6", "space_group": "R-3", "property": "elastic stiffness", "method": {"name": "r²SCAN, from the stresses under strains of about 1% with the atoms relaxed, at 0 K", "program": "dft", "known_error": "In our tests of r²SCAN on semiconductors and insulators without moments, the bulk modulus was typically 6% from the measured one (167 crystals), and the shear modulus 4%, mostly too high (57)."}, "notes": ["The constants are the independent ones, in Voigt's notation, with x along a and y in the plane of a and b.", "The first three moduli are a polycrystal's, as Hill's means of Reuss's and Voigt's bounds, and they give the sound speeds and the Debye temperature. The hydrostatic bulk modulus is a single crystal's, in the limit of zero pressure. The minimum conductivity is Cahill's estimate of what vibrations alone would carry in the same solid fully disordered, at high temperature, and isn't the crystal's.", "An elastically stable crystal can still have unstable vibrations.", "The remaining notes are on the crystal's structure and ground state.", "The gap in r²SCAN is typically 20 to 30% too narrow, by our tests."], "values": {"bulk_modulus_GPa": 91.2, "shear_modulus_GPa": 48.4, "young_modulus_GPa": 123, "poisson_ratio": 0.27, "elastically_stable": true, "elastic_constants_GPa": {"C11": 143, "C12": 49.9, "C13": 60.8, "C33": 208, "C44": 46.8, "C14": -1.5, "C15": 7.8}, "density_g_per_cm3": 4.4, "hydrostatic_bulk_modulus_GPa": 89.4, "bulk_modulus_bounds_GPa": [89.4, 92.9], "shear_modulus_bounds_GPa": [47.4, 49.5], "universal_anisotropy_index": 0.25, "bulk_over_shear_modulus": 1.88, "young_moduli_along_x_y_z_GPa": [115, 115, 170], "linear_compressibilities_along_x_y_z_per_TPa": [4.51, 4.51, 2.17], "longitudinal_sound_speed_km_per_s": 5.95, "transverse_sound_speed_km_per_s": 3.32, "mean_sound_speed_km_per_s": 3.7, "debye_temperature_K": 477, "minimum_lattice_thermal_conductivity_W_per_m_K": 1.3}, "structure": {"cell": {"a": 12.189, "c": 9.134}, "sites": [["Sr", "18f", 0.0422, 0.4715, 0.305], ["Y", "3a", 0, 0, 0], ["Ga", "3b", 0, 0, 0.5], ["B", "18f", 0.057, 0.1919, 0.2419], ["O", "18f", 0.0071, 0.2629, 0.1913], ["O", "18f", 0.0323, 0.8714, 0.1511], ["O", "18f", 0.0433, 0.1563, 0.388]], "relaxed_in": "r²SCAN", "starting_structure": "a calculated one from the Materials Cloud three-dimensional crystals database, as copied in the data set Massive Atomic Diversity"}, "ground_state": {"method": "r²SCAN", "program": "dft", "energy_above_hull_meV_per_atom": 0, "magnetic_order": "none"}, "run_times": {"this_property": ["r²SCAN relaxation in a fixed cell for the elastic constants, 3 runs (32 atoms, 4×4×4 k-mesh, 5 steps): 38 to 48 s each on 16 vCPUs (Intel Xeon), summing to 2.1 min.", "r²SCAN relaxation in a fixed cell for the elastic constants, 2 runs (32 atoms, 4×4×4 k-mesh): 3 s (1 step) and 4 s (5 steps) on one H100 GPU.", "Together these used 34 vCPU-minutes and 7 s of an H100."]}}